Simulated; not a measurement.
{"formula": "K(NH3)2NH2", "space_group": "C222_1", "property": "second-order optical susceptibility", "method": {"name": "r²SCAN perturbation theory to third order, for the electrons at low frequency with the ions held, on the structure from r²SCAN+rVV10", "program": "The DFT code, with our own scripts for the figures over directions", "known_error": "In our tests on 17 crystals with gaps over 1.5 eV in r²SCAN, a main entry was typically 15% from the one measured with infrared light and at worst 3 times it, in NaNO₂, and small entries were far rougher."}, "notes": ["The response has local fields but no excitons, and keeps r²SCAN's own gap, which is about 3.1 eV on its k-mesh, though a mesh can miss the band edges.", "d is half of χ⁽²⁾, in Voigt's notation with x, y and z along a, b and c. Symmetry, and Kleinman's at low frequency, gives the entries that aren't listed, and all change sign in the inverted crystal.", "A powder's d is Kurtz and Perry's root mean square over orientations, which ignores phase matching. The largest d is a size, without its sign.", "Miller's ratio is the powder's d over the cube of the mean linear susceptibility.", "The groups that contain hydrogen are held in one orientation here. In a real crystal such groups often turn or are disordered, which can average their share of the effect away.", "The remaining notes are on the crystal's structure and ground state.", "The gap in r²SCAN+rVV10 is typically 20 to 30% too narrow, by our tests."], "values": {"powder_d_pm_per_V": 0.08, "largest_d_with_pump_and_harmonic_polarised_alike_pm_per_V": 0.11, "light_polarised_for_that_d": "at θ = 55° from z and φ = 45° from x", "d_pm_per_V": {"d14": 0.1}, "refractive_indices_for_light_polarised": {"along a": 1.549, "along b": 1.652, "along c": 1.531}, "miller_ratio_pm_per_V": 0.024}, "structure": {"cell": {"a": 6.699, "b": 9.759, "c": 6.514}, "sites": [["K", "4b", 0, 0.0619, 0.25], ["N", "4a", 0.6783, 0, 0], ["N", "8c", 0.2307, 0.1799, 0.912], ["H", "8c", 0.0818, 0.4968, 0.8783], ["H", "8c", 0.1314, 0.3426, 0.4695], ["H", "8c", 0.2072, 0.2829, 0.9378], ["H", "8c", 0.2438, 0.1649, 0.7574]], "relaxed_in": "r²SCAN+rVV10", "starting_structure": "a calculated one from the Materials Project"}, "ground_state": {"method": "r²SCAN+rVV10", "program": "dft", "energy_above_hull_meV_per_atom": 0, "magnetic_order": "none"}, "run_times": {"this_property": ["r²SCAN DFPT Raman tensors and χ⁽²⁾ with their ground state (24 atoms, 3×3×3 k-mesh, 4×4×4 k-mesh for the density and further k-points of its own for the field's response): 29 s on 16 vCPUs (AMD EPYC)."]}}